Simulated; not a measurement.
{"formula": "ZnWO4", "space_group": "P2/c", "property": "the optical frequencies, with the atoms that move in each", "method": {"name": "lattice dynamics at Γ, starting from the crystal as relaxed in HSEsol", "program": "our DFT code", "run_in": "HSEsol", "as_run": ["Our DFT code calculated the vibrations at Γ by perturbation theory in HSEsol, for the relaxed crystal. The force constants come from a coarser k-mesh than usual, and are corrected by the change that r²SCAN shows between the two."], "in_general": "The harmonic frequencies at the zone centre of the primitive cell are calculated in the ground state's own method and magnetic order, for a metal or an insulator. They leave out the longitudinal shift, anharmonicity and the rest of the zone, so they can't show that a crystal is stable. Against 15 or more crystals' measurements, r²SCAN's and HSE06's highest frequency was typically 2 or 3% off, more if soft. Our DFT code gives the force constants, or VASP the forces on displaced atoms, from which our own scripts take them. The scripts impose the crystal's symmetry and the acoustic sum rule, and find the modes."}, "notes": ["Our DFT code calculated the vibrations at Γ by perturbation theory in HSEsol, for the relaxed crystal. The force constants come from a coarser k-mesh than usual, and are corrected by the change that r²SCAN shows between the two."], "structure": {"cell": {"a": 4.649, "b": 5.678, "c": 4.875, "beta": 90.61}, "sites": [["Zn", "2e", 0, 0.1802, 0.25], ["W", "2f", 0.5, 0.6825, 0.25], ["O", "4g", 0.244, 0.1245, 0.5979], ["O", "4g", 0.2844, 0.3947, 0.0639]], "relaxed_in": "HSEsol", "starting_structure": "a measured one from the Crystallography Open Database"}, "values": {"lowest_optical_vibration_at_Γ_in_cm⁻¹": 92, "highest_vibration_at_Γ_without_the_longitudinal_shift_in_cm⁻¹": 940}, "notes_on_the_results": {"notes": ["Optical vibrations at Γ in cm⁻¹, each with the element that has the largest share of its kinetic energy: 92 (77% W), 125 (62% Zn), 144 (51% Zn), 147 (75% Zn), 159 (79% Zn), 173 (74% Zn), 181 (75% Zn), 195 (75% O), 200 (55% W), 248 (83% O), 266 (86% O), 281 (43% W), 283 (98% O), 284 (64% O), 320 (98% O), 329 (95% O), 348 (88% O), 349 (97% O), 365 (92% O), 417 (98% O), 441 (100% O), 470 (98% O), 526 (98% O), 529 (96% O), 562 (100% O), 565 (90% O), 677 (95% O), 685 (97% O), 729 (97% O), 779 (89% O), 805 (91% O), 897 (99% O), 940 (97% O). In a polar crystal these are the transverse frequencies.", "Each element's frequency in cm⁻¹, if one of its atoms moved in every primitive cell, all in step, with the other atoms held, as a root mean square over sites and directions: Zn 174, W 262 and O 531. The root mean square of all the frequencies at Γ, with the three acoustic ones as zero, is 453 cm⁻¹."]}, "run_times": {"this_calculation": ["Our DFT code, HSEsol DFPT Γ-point phonons with their ground state (12 atoms, 36 k-points): 15 min on 16 vCPUs (Intel Xeon).", "Our DFT code, r²SCAN DFPT Γ-point phonons with their ground state, 2 runs (12 atoms): 93 s (36 k-points) and 3.5 min (72 k-points) on 16 vCPUs.", "Together these used 5.3 vCPU-hours."]}}